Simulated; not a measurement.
{"formula": "LaNb7O19", "space_group": "P321", "property": "dielectric response", "method": {"name": "r²SCAN perturbation theory, at 0 K", "program": "dft", "known_error": "In our tests against measurements, in r²SCAN, electronic permittivities over 5, in transition metals' compounds, were typically 16% too high (12 crystals), and static ones over 40 were from 6 to 130% too high, the largest worst (8, mostly measured at room temperature)."}, "notes": ["The indices and the reflectance, at normal incidence, hold well below the gap and above the vibrations, and the polarisability is by Clausius and Mossotti's relation. A single permittivity is a mean over directions, and the single index and the reflectance follow from the mean electronic permittivity. The principal indices are listed lowest first, and the birefringence is their spread.", "Tensors have x along a and y in the plane of a and b, and a Born tensor is that of the atom at its site's listed position, with a row for each direction of the field. An element's sites are numbered in the structure's order.", "The listed frequencies are harmonic, at Γ and transverse, with each degenerate set given once. Stability away from Γ wasn't calculated.", "The remaining notes are on the crystal's structure and ground state.", "The gap in r²SCAN is typically 20 to 30% too narrow, by our tests."], "caution": "Some of these results are doubtful; see the notes after them.", "values": {"static_permittivity": 72.6, "electronic_permittivity": 5.85, "ionic_permittivity": 66.8, "refractive_index": 2.42, "principal_refractive_indices": [2.408, 2.408, 2.443], "birefringence": 0.035, "reflectance_below_the_gap": 0.172, "electronic_polarisability_Å3_per_formula_unit": 50.3, "static_permittivity_tensor": [[60.9, 0, 0], [0, 60.9, 0], [0, 0, 96.0]], "electronic_permittivity_tensor": [[5.8, 0, 0], [0, 5.8, 0], [0, 0, 5.97]], "born_charges_e": [{"site": "La", "mean": 4.41, "tensor": [[4.12, 0.23, 0], [-0.23, 4.12, 0], [0, 0, 4.98]]}, {"site": "Nb1", "mean": 7.69, "tensor": [[6.63, 0.15, 0], [-0.15, 6.63, 0], [0, 0, 9.82]]}, {"site": "Nb2", "mean": 7.51, "tensor": [[7.33, 0, 0], [0, 7.72, 1.09], [0, 0.55, 7.47]]}, {"site": "Nb3", "mean": 8.0, "tensor": [[7.53, 0, 0], [0, 8.23, -0.47], [0, 0.54, 8.22]]}, {"site": "Nb4", "mean": 7.48, "tensor": [[7.84, 0.17, 0.71], [0.16, 7.01, -0.17], [0.15, 0.46, 7.6]]}, {"site": "O1", "mean": -2.89, "tensor": [[-3.43, -0.18, 0], [0.18, -3.43, 0], [0, 0, -1.79]]}, {"site": "O2", "mean": -2.95, "tensor": [[-3.41, 0.24, 0], [-0.24, -3.41, 0], [0, 0, -2.02]]}, {"site": "O3", "mean": -3.16, "tensor": [[-4.07, 0.48, 0], [-0.48, -4.07, 0], [0, 0, -1.36]]}, {"site": "O4", "mean": -3.0, "tensor": [[-3.86, 0.39, 0], [-0.39, -3.86, 0], [0, 0, -1.28]]}, {"site": "O5", "mean": -3.07, "tensor": [[-2.15, 0, 0], [0, -6.08, 0.13], [0, -0.05, -0.96]]}, {"site": "O6", "mean": -3.08, "tensor": [[-2.29, 0, 0], [0, -5.86, 0.05], [0, -0.16, -1.1]]}, {"site": "O7", "mean": -3.0, "tensor": [[-5.0, -1.48, -0.02], [-1.33, -2.98, 0.16], [-0.16, 0.04, -1.03]]}, {"site": "O8", "mean": -2.93, "tensor": [[-1.23, -0.06, -0.3], [-0.02, -1.12, -0.15], [0.09, -0.12, -6.45]]}, {"site": "O9", "mean": -3.13, "tensor": [[-2.59, -1.12, -0.35], [-1.22, -2.2, -1.21], [-0.67, -1.44, -4.6]]}, {"site": "O10", "mean": -3.13, "tensor": [[-2.82, -0.56, 1.62], [-0.58, -1.47, -0.36], [1.57, -0.36, -5.11]]}], "infrared_active_frequencies_cm-1": [46, 51, 68, 77, 92, 101, 110, 126, 143, 145, 151, 154, 165, 168, 170, 178, 183, 188, 199, 203, 208, 214, 224, 230, 232, 233, 247, 255, 255, 272, 283, 283, 290, 300, 307, 309, 314, 317, 323, 331, 337, 340, 351, 352, 353, 358, 358, 361, 373, 374, 385, 396, 397, 402, 425, 438, 442, 459, 470, 487, 504, 519, 525, 540, 553, 561, 570, 594, 599, 605, 608, 629, 636, 645, 658, 836, 841, 849, 857, 904, 921], "permittivity_that_each_adds": [0.63, 0.9, 0.41, 0.96, 11.1, 2.96, 0.28, 0.04, 10.6, 1.27, 10.1, 3.6, 1.04, 4.19, 2.5, 0.49, 0.4, 0.05, 0.11, 0.6, 0.02, 1.46, 0.06, 1.05, 0.16, 1.07, 0.07, 0.14, 0.0, 0.28, 0.16, 1.43, 0.53, 0.69, 0.27, 0.28, 0.31, 0.06, 0.05, 0.15, 0.01, 0.07, 0.09, 0.05, 1.01, 0.16, 0.29, 0.05, 0.01, 0.02, 0.05, 0.02, 0.03, 1.01, 0.01, 1.16, 0.21, 0.03, 0.18, 0.07, 0.56, 0.11, 0.36, 0.04, 0.03, 0.0, 0.06, 0.21, 0.07, 0.01, 0.0, 0.02, 0.09, 0.0, 0.01, 0.08, 0.02, 0.02, 0.01, 0.0, 0.08], "other_optical_frequencies_cm-1": [108, 134, 163, 196, 204, 216, 226, 234, 264, 276, 302, 311, 324, 347, 404, 432, 460, 469, 475, 482, 547, 568, 771, 840, 978], "highest_polar_longitudinal_frequency_cm-1": 975}, "structure": {"cell": {"a": 6.254, "c": 20.111}, "sites": [["La", "2d", "1/3", "2/3", 0.1537], ["Nb", "2d", "1/3", "2/3", 0.8414], ["Nb", "3e", 0.6448, 0, 0], ["Nb", "3f", 0.3591, 0, 0.5], ["Nb", "6g", 0.0004, 0.3591, 0.3124], ["O", "2d", "1/3", "2/3", 0.0226], ["O", "2d", "1/3", "2/3", 0.2854], ["O", "2d", "1/3", "2/3", 0.5111], ["O", "2d", "1/3", "2/3", 0.6821], ["O", "3e", 0.2429, 0, 0], ["O", "3f", 0.7569, 0, 0.5], ["O", "6g", -0.0002, 0.7545, 0.6928], ["O", "6g", 0.0349, 0.4132, 0.4032], ["O", "6g", 0.0537, 0.4287, 0.7908], ["O", "6g", 0.0575, 0.6207, 0.9058]], "relaxed_in": "r²SCAN", "starting_structure": "a measured one from the Crystallography Open Database"}, "ground_state": {"method": "r²SCAN", "program": "dft", "energy_above_hull_meV_per_atom": 0, "magnetic_order": "none"}, "notes_on_the_results": {"notes": ["Of the 66.8 that the ions add to the mean permittivity, 11.1 comes from the vibration at 92 cm⁻¹ (kinetic energy 42% La, 41% Nb and 17% O), 10.6 from that at 143 cm⁻¹ (67% O and 29% Nb) and 10.1 from that at 151 cm⁻¹ (67% O, 17% Nb and 16% La). The lowest vibration that adds 0.1 or more is at 46 cm⁻¹ (90% Nb), and adds 0.63. The polar vibrations' mean frequency, weighted by what each adds and taken over inverse squares, is 126 cm⁻¹.", "The lowest optical vibration's kinetic energy is 90% Nb, and the highest one's 93% O.", "In this method a strain lowers the structure's energy, so it is mechanically unstable, and these values are for it undistorted."]}, "run_times": {"this_property": ["r²SCAN DFPT Γ-point phonons, permittivity and Born charges with their ground state (54 atoms, 36 k-points, 36-point k-mesh for the field's response in a reduced basis): 14 min on one H100 GPU."]}}